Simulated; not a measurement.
{"material": "amorphous Sn₀.₆Sc₀.₄O₁.₈ on SiGe₃", "family": "amorphous insulators on silicon, germanium and other cubic channels", "design": {"channel": "SiGe3", "host": "Sn", "guest": "Sc", "share": 0.4, "nitrogen": 0}, "what": "one periodic stack of amorphous Sn₀.₆Sc₀.₄O₁.₈ and SiGe₃(001), with two interfaces", "formula": "Sc18Sn27Ge64O97Si24", "method": "A stack is periodic, with two abrupt interfaces on SiGe₃(001), and has no native oxide, interlayer, hydrogen or fixed charge. The insulator has just enough extra anions to take the electrons of the faces' cut bonds. The channel is an unstrained, ordered cell of eight atoms, and not a random alloy. The insulator was melted and quenched between the faces by the learned potential PET-MAD, with every mass set to 25 u, under restraints that keep the channel whole, its back bonds free of anions, the anions apart and the film unpolarised. Then r²SCAN relaxed it for up to about eight steps at one k-point, with the channel's inner planes held, and lined up the two sides by the potentials at their atoms. The insulator's edges are medians over 6 cells of the glass alone, which PET-MAD quenched and r²SCAN relaxed. They are from PBE0 with 1/ε∞ of exact exchange, in one snapshot of PET-MAD's zero-point and 300 K vibrations. The channel's edges are HSE06's at r²SCAN's lattice, with the valence edge raised as spin–orbit coupling raises r²SCAN's. The code is our DFT code, but for the channel's lattice and spin–orbit shift and the glass's ε∞, which are VASP's.", "check_against_measurements": {"summary": "This method failed its check, against internal photoemission from one group on 12 channels and photoemission from seven groups on silicon. Between channels, a change in the insulator's conduction edge over the channel's valence edge was 0.68 eV off (root mean square), where 0.5 was allowed and predicting no change gives 0.70. A change of insulator was 0.69 eV off for electrons, against 0.64, and 0.87 for holes, against 0.92. Without silica, both were about twice as far off as predicting no change. Against internal photoemission, the conduction edges of insulators other than silica lay 0.5 eV too low on silicon, on average, and 0.5 eV too high on germanium. Barriers for holes were 0.7 eV too high on average, and Al₂O₃'s and HfO₂'s on silicon 0.9 to 2.3 eV too high. Nine of the alloy channels weren't compared, SiGe among them. The channel's gap, which the barrier for electrons subtracts, is unchecked, as are the density, the permittivity and the bonds.", "properties": {}}, "caveats": ["The potential feels no long-range field, and it sets where the ions near the interface end up, and so the interface's dipole. Melting eight pairs again in r²SCAN moved their mean barriers by up to 0.7 eV, and the standard errors leave that out.", "A stack has a gap if r²SCAN gives it over 0.3 eV at its one k-point. The others are averaged in, and the mean is unsound if they are the majority.", "By our own rule, a cell is partly crystallised if its cations' strongest Bragg peak is over half a perfect crystal's. Glassy ones have 0.15 to 0.4 of it, and some lie between.", "The hybrid's gaps of these glasses can miss those of real films by about 2 eV either way. Silica's is 9.9 eV against a measured 8.9 (Afanas'ev and Stesmans, 2000)."], "this_stack": {"electron_barrier_ev": null, "hole_barrier_ev": null, "r2scan_gap_at_one_k_point_ev": 0.154}, "mean_of_all_stacks": {"electron_barrier_ev": null, "hole_barrier_ev": null, "percent_with_a_gap": 10.0}, "partly_crystallised": false, "strongest_bragg_peak_of_the_cations": 0.388, "mean_atom_of_the_channel_faces": {"bonds_to_insulator_anions": 2.312, "bonds_to_insulator_cations": 0.0, "bonds_along_the_face": 0.0, "share_with_under_four_bonds": 0.0}, "largest_force_left_ev_angstrom": 0.118, "quench_ps": 13.8, "structure_from_learned_potential": {"lattice_angstrom": [[11.229, 0.0, 0.0], [0.0, 11.229, 0.0], [0.0, 0.0, 32.228]], "sites_fractional": [["Ge", 0.0232, 0.0245, 0.4356], ["Ge", 0.2548, 0.2685, 0.4374], ["Ge", 0.0242, 0.5047, 0.4282], ["Ge", 0.192, 0.7441, 0.4418], ["Ge", 0.5436, 0.0014, 0.4412], ["Ge", 0.7442, 0.2171, 0.4369], ["Ge", 0.5012, 0.4863, 0.432], ["Ge", 0.7865, 0.7846, 0.4501], ["Ge", 0.3792, 0.1134, 0.4003], ["Ge", 0.3917, 0.6279, 0.3896], ["Ge", 0.8724, 0.1116, 0.3893], ["Ge", 0.8649, 0.6262, 0.3958], ["Si", 0.1362, 0.3718, 0.3856], ["Si", 0.1192, 0.8797, 0.3911], ["Si", 0.6413, 0.3682, 0.3938], ["Si", 0.6451, 0.8687, 0.3932], ["Si", 0.2531, 0.9991, 0.3515], ["Si", 0.2532, 0.5054, 0.3477], ["Si", 0.7483, 0.9939, 0.3474], ["Si", 0.7512, 0.4982, 0.3499], ["Ge", 0.9988, 0.2482, 0.3485], ["Ge", 0.9941, 0.7488, 0.3502], ["Ge", 0.501, 0.247, 0.3529], ["Ge", 0.5113, 0.7593, 0.3483], ["Ge", 0.1264, 0.1236, 0.3049], ["Ge", 0.3736, 0.3764, 0.3049], ["Ge", 0.1264, 0.6236, 0.3049], ["Ge", 0.3736, 0.8764, 0.3049], ["Ge", 0.6264, 0.1236, 0.3049], ["Ge", 0.8736, 0.3764, 0.3049], ["Ge", 0.6264, 0.6236, 0.3049], ["Ge", 0.8736, 0.8764, 0.3049], ["Ge", 0.0014, 0.9986, 0.2603], ["Ge", 0.2486, 0.2514, 0.2603], ["Ge", 0.0014, 0.4986, 0.2603], ["Ge", 0.2486, 0.7514, 0.2603], ["Ge", 0.5014, 0.9986, 0.2603], ["Ge", 0.7486, 0.2514, 0.2603], ["Ge", 0.5014, 0.4986, 0.2603], ["Ge", 0.7486, 0.7514, 0.2603], ["Ge", 0.3736, 0.1236, 0.2168], ["Ge", 0.3736, 0.6236, 0.2168], ["Ge", 0.8736, 0.1236, 0.2168], ["Ge", 0.8736, 0.6236, 0.2168], ["Si", 0.1264, 0.3764, 0.2168], ["Si", 0.1264, 0.8764, 0.2168], ["Si", 0.6264, 0.3764, 0.2168], ["Si", 0.6264, 0.8764, 0.2168], ["Si", 0.2486, 0.9986, 0.1742], ["Si", 0.2486, 0.4986, 0.1742], ["Si", 0.7486, 0.9986, 0.1742], ["Si", 0.7486, 0.4986, 0.1742], ["Ge", 0.0014, 0.2514, 0.1742], ["Ge", 0.0014, 0.7514, 0.1742], ["Ge", 0.5014, 0.2514, 0.1742], ["Ge", 0.5014, 0.7514, 0.1742], ["Ge", 0.1264, 0.1236, 0.1307], ["Ge", 0.3736, 0.3764, 0.1307], ["Ge", 0.1264, 0.6236, 0.1307], ["Ge", 0.3736, 0.8764, 0.1307], ["Ge", 0.6264, 0.1236, 0.1307], ["Ge", 0.8736, 0.3764, 0.1307], ["Ge", 0.6264, 0.6236, 0.1307], ["Ge", 0.8736, 0.8764, 0.1307], ["Ge", 0.9973, 0.0028, 0.0844], ["Ge", 0.2485, 0.254, 0.0839], ["Ge", 0.9962, 0.5028, 0.0843], ["Ge", 0.2502, 0.7526, 0.0837], ["Ge", 0.4968, 0.997, 0.0845], ["Ge", 0.7525, 0.2546, 0.0872], ["Ge", 0.4898, 0.5087, 0.0874], ["Ge", 0.7493, 0.7547, 0.0855], ["Ge", 0.3553, 0.1093, 0.0397], ["Ge", 0.3606, 0.6136, 0.0374], ["Ge", 0.8632, 0.1249, 0.0405], ["Ge", 0.8637, 0.6254, 0.0394], ["Si", 0.1254, 0.3825, 0.041], ["Si", 0.1317, 0.8878, 0.0415], ["Si", 0.643, 0.4081, 0.0525], ["Si", 0.6275, 0.8778, 0.0412], ["Si", 0.2143, 0.0224, 0.9897], ["Si", 0.2032, 0.522, 0.9909], ["Si", 0.7006, 0.0422, 0.9999], ["Si", 0.6945, 0.502, 0.9874], ["Ge", 0.0118, 0.2398, 0.0009], ["Ge", 0.0102, 0.7513, 0.0002], ["Ge", 0.555, 0.2915, 0.001], ["Ge", 0.514, 0.73, 0.0019], ["O", 0.0048, 0.361, 0.7983], ["Sn", 0.2454, 0.5144, 0.6509], ["Sn", 0.7039, 0.9462, 0.5252], ["O", 0.3749, 0.3788, 0.5467], ["O", 0.6831, 0.4671, 0.6664], ["Sn", 0.003, 0.7811, 0.8936], ["Sc", 0.4737, 0.7098, 0.8145], ["Sc", 0.2888, 0.5838, 0.8833], ["O", 0.4041, 0.4519, 0.8901], ["O", 0.0494, 0.8188, 0.6529], ["O", 0.9555, 0.2921, 0.698], ["O", 0.0704, 0.5473, 0.6631], ["O", 0.7198, 0.4572, 0.8801], ["O", 0.3955, 0.6217, 0.5428], ["O", 0.119, 0.6379, 0.9901], ["Sn", 0.6475, 0.9268, 0.8277], ["O", 0.2023, 0.372, 0.6174], ["Sc", 0.0261, 0.4436, 0.7133], ["Sn", 0.8108, 0.2126, 0.6798], ["O", 0.7981, 0.2284, 0.8875], ["O", 0.8474, 0.5333, 0.8108], ["O", 0.4536, 0.1567, 0.7629], ["Sc", 0.2367, 0.7107, 0.5546], ["O", 0.2389, 0.4296, 0.7094], ["Sn", 0.7511, 0.4619, 0.6087], ["Sn", 0.1202, 0.0187, 0.7432], ["O", 0.2667, 0.6704, 0.7], ["O", 0.5691, 0.0953, 0.8298], ["O", 0.7004, 0.9899, 0.7678], ["Sn", 0.1935, 0.0758, 0.8887], ["O", 0.6191, 0.1746, 0.6545], ["O", 0.1118, 0.859, 0.5671], ["Sn", 0.0276, 0.5374, 0.8205], ["O", 0.8113, 0.1881, 0.8068], ["O", 0.1099, 0.1205, 0.9846], ["Sn", 0.2758, 0.5745, 0.7537], ["O", 0.2154, 0.4763, 0.9436], ["O", 0.7854, 0.7656, 0.6998], ["O", 0.4941, 0.078, 0.5953], ["O", 0.7137, 0.71, 0.4925], ["O", 0.5732, 0.9307, 0.8897], ["Sc", 0.5356, 0.352, 0.6668], ["Sn", 0.2209, 0.2982, 0.5631], ["Sn", 0.3888, 0.0425, 0.807], ["O", 0.3156, 0.9522, 0.8653], ["O", 0.9796, 0.3071, 0.952], ["O", 0.2509, 0.6705, 0.6158], ["O", 0.0627, 0.1995, 0.8684], ["O", 0.8268, 0.5034, 0.9676], ["O", 0.5723, 0.5626, 0.8287], ["O", 0.0335, 0.721, 0.8313], ["Sn", 0.7385, 0.6163, 0.852], ["O", 0.6165, 0.1375, 0.4555], ["O", 0.3942, 0.2193, 0.678], ["O", 0.1552, 0.5896, 0.4426], ["O", 0.1633, 0.4763, 0.857], ["O", 0.9522, 0.4245, 0.8795], ["O", 0.8396, 0.4813, 0.5565], ["O", 0.1005, 0.5552, 0.7634], ["Sn", 0.7159, 0.5873, 0.7196], ["O", 0.9897, 0.4311, 0.4752], ["Sn", 0.7187, 0.9259, 0.7088], ["O", 0.3764, 0.392, 0.4455], ["O", 0.7856, 0.9861, 0.8603], ["Sc", 0.0138, 0.2486, 0.4908], ["O", 0.6694, 0.7555, 0.8209], ["O", 0.0603, 0.9511, 0.8722], ["O", 0.9548, 0.6716, 0.5328], ["O", 0.8419, 0.2377, 0.4775], ["Sn", 0.1261, 0.2357, 0.807], ["O", 0.7258, 0.1046, 0.5488], ["O", 0.8461, 0.7002, 0.8915], ["O", 0.1786, 0.5458, 0.5346], ["O", 0.7367, 0.0352, 0.9529], ["O", 0.21, 0.3096, 0.489], ["O", 0.3376, 0.4061, 0.7844], ["Sn", 0.4044, 0.3057, 0.92], ["Sn", 0.4192, 0.8657, 0.9076], ["Sn", 0.0017, 0.9519, 0.6082], ["O", 0.2837, 0.6733, 0.8115], ["O", 0.6489, 0.3739, 0.9626], ["Sn", 0.5175, 0.4536, 0.7841], ["O", 0.6974, 0.247, 0.7249], ["O", 0.6114, 0.6175, 0.9788], ["Sn", 0.7821, 0.6806, 0.5555], ["O", 0.2592, 0.9866, 0.9432], ["O", 0.4969, 0.5634, 0.4794], ["O", 0.1003, 0.166, 0.4399], ["O", 0.1755, 0.7851, 0.494], ["Sc", 0.4764, 0.497, 0.5811], ["O", 0.4217, 0.7141, 0.8768], ["O", 0.9462, 0.7892, 0.4559], ["O", 0.4318, 0.8144, 0.9656], ["O", 0.536, 0.9262, 0.4904], ["O", 0.348, 0.7237, 0.4331], ["O", 0.8335, 0.6402, 0.6167], ["O", 0.5556, 0.9438, 0.6906], ["Sc", 0.9391, 0.6748, 0.6645], ["O", 0.637, 0.3376, 0.8037], ["O", 0.0324, 0.0846, 0.7948], ["O", 0.8594, 0.8738, 0.5527], ["Sc", 0.1058, 0.3622, 0.9041], ["Sn", 0.3449, 0.9925, 0.5771], ["O", 0.8024, 0.2768, 0.6197], ["Sc", 0.1937, 0.8149, 0.8318], ["O", 0.5887, 0.1365, 0.0066], ["Sc", 0.0058, 0.4948, 0.5339], ["O", 0.0143, 0.0112, 0.4907], ["O", 0.4518, 0.6115, 0.7606], ["Sn", 0.0069, 0.8399, 0.514], ["O", 0.3188, 0.948, 0.6376], ["Sc", 0.5117, 0.7395, 0.5166], ["Sc", 0.3219, 0.4862, 0.5008], ["O", 0.1984, 0.1971, 0.7506], ["Sn", 0.8266, 0.3777, 0.9221], ["O", 0.371, 0.8435, 0.548], ["Sc", 0.4668, 0.0628, 0.6605], ["O", 0.9859, 0.8256, 0.9535], ["O", 0.6349, 0.5794, 0.5749], ["O", 0.2364, 0.1216, 0.5628], ["O", 0.4093, 0.3101, 0.9832], ["O", 0.8331, 0.0359, 0.682], ["Sn", 0.345, 0.2878, 0.7325], ["O", 0.77, 0.9394, 0.4679], ["O", 0.8897, 0.5561, 0.7098], ["Sn", 0.649, 0.1724, 0.7773], ["O", 0.2426, 0.9459, 0.7862], ["O", 0.5899, 0.3543, 0.5963], ["O", 0.2744, 0.1623, 0.8352], ["Sc", 0.665, 0.0954, 0.8995], ["O", 0.2415, 0.2326, 0.9168], ["O", 0.1813, 0.7366, 0.893], ["Sc", 0.8101, 0.3526, 0.8312], ["O", 0.6334, 0.8103, 0.5575], ["O", 0.0489, 0.3124, 0.5473], ["O", 0.4227, 0.4816, 0.6404], ["O", 0.4979, 0.3884, 0.7258], ["Sn", 0.6491, 0.1869, 0.5938], ["Sc", 0.9145, 0.0924, 0.8447], ["O", 0.4811, 0.8882, 0.8032], ["O", 0.5231, 0.1834, 0.9156], ["Sc", 0.2277, 0.7953, 0.6579]]}, "structure_after_r2scan": {"lattice_angstrom": [[11.229, 0.0, 0.0], [0.0, 11.229, 0.0], [0.0, 0.0, 32.228]], "sites_fractional": [["Ge", 0.0278, 0.022, 0.4352], ["Ge", 0.2539, 0.2674, 0.4369], ["Ge", 0.0301, 0.5034, 0.4303], ["Ge", 0.1934, 0.7409, 0.4448], ["Ge", 0.5503, 0.9841, 0.4437], ["Ge", 0.7465, 0.2113, 0.4375], ["Ge", 0.497, 0.4863, 0.4324], ["Ge", 0.8162, 0.7434, 0.4571], ["Ge", 0.3823, 0.1111, 0.4001], ["Ge", 0.3895, 0.6262, 0.39], ["Ge", 0.8742, 0.1083, 0.3898], ["Ge", 0.8708, 0.624, 0.3932], ["Si", 0.1345, 0.37, 0.3848], ["Si", 0.124, 0.876, 0.3928], ["Si", 0.6396, 0.3655, 0.3967], ["Si", 0.6382, 0.8663, 0.3888], ["Si", 0.2541, 0.9972, 0.3519], ["Si", 0.2525, 0.5051, 0.348], ["Si", 0.7484, 0.9941, 0.347], ["Si", 0.7469, 0.4952, 0.3508], ["Ge", 0.9974, 0.2462, 0.3483], ["Ge", 0.9981, 0.7525, 0.3499], ["Ge", 0.5028, 0.2466, 0.3533], ["Ge", 0.5064, 0.755, 0.3472], ["Ge", 0.1264, 0.1236, 0.3049], ["Ge", 0.3736, 0.3764, 0.3049], ["Ge", 0.1264, 0.6236, 0.3049], ["Ge", 0.3736, 0.8764, 0.3049], ["Ge", 0.6264, 0.1236, 0.3049], ["Ge", 0.8736, 0.3764, 0.3049], ["Ge", 0.6264, 0.6236, 0.3049], ["Ge", 0.8736, 0.8764, 0.3049], ["Ge", 0.0014, 0.9986, 0.2603], ["Ge", 0.2486, 0.2514, 0.2603], ["Ge", 0.0014, 0.4986, 0.2603], ["Ge", 0.2486, 0.7514, 0.2603], ["Ge", 0.5014, 0.9986, 0.2603], ["Ge", 0.7486, 0.2514, 0.2603], ["Ge", 0.5014, 0.4986, 0.2603], ["Ge", 0.7486, 0.7514, 0.2603], ["Ge", 0.3736, 0.1236, 0.2168], ["Ge", 0.3736, 0.6236, 0.2168], ["Ge", 0.8736, 0.1236, 0.2168], ["Ge", 0.8736, 0.6236, 0.2168], ["Si", 0.1264, 0.3764, 0.2168], ["Si", 0.1264, 0.8764, 0.2168], ["Si", 0.6264, 0.3764, 0.2168], ["Si", 0.6264, 0.8764, 0.2168], ["Si", 0.2486, 0.9986, 0.1742], ["Si", 0.2486, 0.4986, 0.1742], ["Si", 0.7486, 0.9986, 0.1742], ["Si", 0.7486, 0.4986, 0.1742], ["Ge", 0.0014, 0.2514, 0.1742], ["Ge", 0.0014, 0.7514, 0.1742], ["Ge", 0.5014, 0.2514, 0.1742], ["Ge", 0.5014, 0.7514, 0.1742], ["Ge", 0.1264, 0.1236, 0.1307], ["Ge", 0.3736, 0.3764, 0.1307], ["Ge", 0.1264, 0.6236, 0.1307], ["Ge", 0.3736, 0.8764, 0.1307], ["Ge", 0.6264, 0.1236, 0.1307], ["Ge", 0.8736, 0.3764, 0.1307], ["Ge", 0.6264, 0.6236, 0.1307], ["Ge", 0.8736, 0.8764, 0.1307], ["Ge", 0.9971, 0.0014, 0.0851], ["Ge", 0.2494, 0.253, 0.0836], ["Ge", 0.9943, 0.5039, 0.0845], ["Ge", 0.251, 0.7497, 0.0839], ["Ge", 0.4983, 0.9944, 0.0845], ["Ge", 0.7518, 0.2525, 0.0881], ["Ge", 0.4895, 0.5074, 0.0876], ["Ge", 0.7517, 0.7527, 0.086], ["Ge", 0.3532, 0.1024, 0.0399], ["Ge", 0.3593, 0.6091, 0.0368], ["Ge", 0.8588, 0.1204, 0.0411], ["Ge", 0.8578, 0.6211, 0.0389], ["Si", 0.1206, 0.3785, 0.0413], ["Si", 0.127, 0.8811, 0.0424], ["Si", 0.6383, 0.4, 0.053], ["Si", 0.627, 0.8716, 0.0416], ["Si", 0.2065, 0.0175, 0.992], ["Si", 0.1988, 0.5159, 0.9918], ["Si", 0.6976, 0.0349, 0.0009], ["Si", 0.7092, 0.5002, 0.9913], ["Ge", 0.0056, 0.2347, 0.0024], ["Ge", 0.0063, 0.7432, 0.0018], ["Ge", 0.5585, 0.2855, 0.0008], ["Ge", 0.5177, 0.72, 0.0029], ["O", 0.996, 0.3409, 0.7998], ["Sn", 0.2362, 0.4982, 0.6551], ["Sn", 0.7216, 0.9306, 0.5255], ["O", 0.3654, 0.3648, 0.5492], ["O", 0.6742, 0.4408, 0.6675], ["Sn", 0.993, 0.7641, 0.8956], ["Sc", 0.4645, 0.6909, 0.8153], ["Sc", 0.2799, 0.5657, 0.885], ["O", 0.3979, 0.4346, 0.8896], ["O", 0.0368, 0.8003, 0.6517], ["O", 0.9375, 0.2755, 0.6984], ["O", 0.0602, 0.5305, 0.6663], ["O", 0.7106, 0.4395, 0.8797], ["O", 0.3962, 0.6045, 0.5461], ["O", 0.1152, 0.6317, 0.9893], ["Sn", 0.6397, 0.9088, 0.8279], ["O", 0.1892, 0.3594, 0.6204], ["Sc", 0.0125, 0.4244, 0.7159], ["Sn", 0.796, 0.1924, 0.6792], ["O", 0.792, 0.2136, 0.8869], ["O", 0.8372, 0.5152, 0.8113], ["O", 0.441, 0.1349, 0.7639], ["Sc", 0.2436, 0.6957, 0.5573], ["O", 0.2263, 0.4092, 0.7124], ["Sn", 0.7412, 0.4349, 0.6096], ["Sn", 0.1102, 0.001, 0.7467], ["O", 0.254, 0.6498, 0.7023], ["O", 0.56, 0.0766, 0.8301], ["O", 0.6893, 0.9706, 0.7673], ["Sn", 0.1846, 0.0581, 0.8912], ["O", 0.6038, 0.151, 0.6539], ["O", 0.1382, 0.8695, 0.5712], ["Sn", 0.0159, 0.5162, 0.824], ["O", 0.7997, 0.1704, 0.8064], ["O", 0.1029, 0.1151, 0.9858], ["Sn", 0.2613, 0.5548, 0.7567], ["O", 0.2104, 0.4658, 0.9446], ["O", 0.7711, 0.7462, 0.7001], ["O", 0.4676, 0.0611, 0.5959], ["O", 0.7361, 0.6643, 0.4957], ["O", 0.5689, 0.9129, 0.8898], ["Sc", 0.5249, 0.3277, 0.6696], ["Sn", 0.2145, 0.2853, 0.5671], ["Sn", 0.38, 0.0231, 0.8093], ["O", 0.3095, 0.9358, 0.868], ["O", 0.9701, 0.2927, 0.9521], ["O", 0.2448, 0.6511, 0.6181], ["O", 0.0552, 0.1827, 0.8709], ["O", 0.8307, 0.4977, 0.9639], ["O", 0.5629, 0.5444, 0.8289], ["O", 0.0246, 0.7004, 0.8338], ["Sn", 0.7291, 0.5991, 0.8524], ["O", 0.6315, 0.1144, 0.4568], ["O", 0.3817, 0.1988, 0.6798], ["O", 0.1624, 0.5848, 0.4436], ["O", 0.1565, 0.456, 0.8584], ["O", 0.9457, 0.4119, 0.8801], ["O", 0.8371, 0.4662, 0.5579], ["O", 0.0872, 0.5363, 0.7665], ["Sn", 0.7033, 0.5675, 0.7195], ["O", 0.9867, 0.4352, 0.477], ["Sn", 0.7033, 0.906, 0.7086], ["O", 0.3774, 0.3849, 0.4464], ["O", 0.7777, 0.9698, 0.8601], ["Sc", 0.0162, 0.2483, 0.4906], ["O", 0.6594, 0.7372, 0.8209], ["O", 0.0542, 0.9326, 0.8735], ["O", 0.9616, 0.6739, 0.5456], ["O", 0.8455, 0.2314, 0.4781], ["Sn", 0.1191, 0.2194, 0.8101], ["O", 0.7007, 0.0915, 0.5463], ["O", 0.8343, 0.6877, 0.891], ["O", 0.1783, 0.5394, 0.5345], ["O", 0.7321, 0.0261, 0.9535], ["O", 0.2069, 0.3077, 0.488], ["O", 0.3259, 0.3836, 0.7868], ["Sn", 0.3986, 0.2901, 0.9205], ["Sn", 0.4169, 0.8476, 0.9083], ["Sn", 0.0022, 0.9507, 0.6124], ["O", 0.2733, 0.6539, 0.8139], ["O", 0.661, 0.3625, 0.9649], ["Sn", 0.5041, 0.4343, 0.7855], ["O", 0.6796, 0.2229, 0.7237], ["O", 0.6126, 0.6057, 0.98], ["Sn", 0.7822, 0.6481, 0.5586], ["O", 0.248, 0.9759, 0.9457], ["O", 0.4914, 0.5604, 0.4807], ["O", 0.1004, 0.1646, 0.4395], ["O", 0.1883, 0.7798, 0.4979], ["Sc", 0.467, 0.4788, 0.5849], ["O", 0.4131, 0.697, 0.8776], ["O", 0.9731, 0.7532, 0.4651], ["O", 0.4322, 0.8026, 0.966], ["O", 0.5524, 0.9027, 0.4917], ["O", 0.3479, 0.7272, 0.4317], ["O", 0.8213, 0.6097, 0.6208], ["O", 0.5408, 0.9205, 0.6901], ["Sc", 0.9283, 0.6563, 0.6668], ["O", 0.6252, 0.3184, 0.8033], ["O", 0.0234, 0.0694, 0.7972], ["O", 0.8864, 0.9016, 0.556], ["Sc", 0.0984, 0.3463, 0.9068], ["Sn", 0.315, 0.9701, 0.5783], ["O", 0.7883, 0.2535, 0.6189], ["Sc", 0.1831, 0.7963, 0.8348], ["O", 0.5848, 0.1291, 0.0063], ["Sc", 0.008, 0.4911, 0.5366], ["O", 0.024, 0.0006, 0.4896], ["O", 0.4372, 0.5902, 0.7619], ["Sn", 0.0217, 0.838, 0.519], ["O", 0.3015, 0.9288, 0.6398], ["Sc", 0.5151, 0.7228, 0.5221], ["Sc", 0.3204, 0.4736, 0.5021], ["O", 0.1867, 0.1774, 0.7529], ["Sn", 0.8172, 0.3643, 0.9225], ["O", 0.3822, 0.8269, 0.552], ["Sc", 0.4489, 0.0406, 0.6609], ["O", 0.9741, 0.8122, 0.9543], ["O", 0.627, 0.5583, 0.5767], ["O", 0.2232, 0.1112, 0.5624], ["O", 0.412, 0.3009, 0.9828], ["O", 0.8169, 0.0148, 0.6805], ["Sn", 0.3329, 0.2669, 0.7345], ["O", 0.7872, 0.8974, 0.4693], ["O", 0.8778, 0.5385, 0.7122], ["Sn", 0.6372, 0.1528, 0.7775], ["O", 0.2331, 0.9277, 0.7886], ["O", 0.5783, 0.3337, 0.5965], ["O", 0.2656, 0.1424, 0.8372], ["Sc", 0.6589, 0.0789, 0.9001], ["O", 0.236, 0.2178, 0.9179], ["O", 0.1717, 0.7178, 0.8949], ["Sc", 0.7965, 0.3347, 0.8315], ["O", 0.66, 0.7909, 0.558], ["O", 0.0483, 0.3111, 0.5476], ["O", 0.4123, 0.46, 0.6439], ["O", 0.4852, 0.3674, 0.7277], ["Sn", 0.6243, 0.1627, 0.5933], ["Sc", 0.9042, 0.0798, 0.8462], ["O", 0.4716, 0.8695, 0.8046], ["O", 0.5171, 0.1686, 0.9144], ["Sc", 0.2141, 0.7757, 0.66]]}, "definitions": "The barrier for holes is the channel's valence edge less the insulator's, and that for electrons is the insulator's conduction edge less the channel's. By our own rule, the glass's valence edge passes over one filled level for every 20 anions, which in oxides usually puts it 0.2 to 0.7 eV under the highest, and with nitrogen can put it further. Its conduction edge passes over up to as many empty levels that are spread over fewer than ten atoms.", "notes_on_the_results": {"why_null": "Most of this design's stacks have no gap, so charge can cross their interfaces and pin the line-up. The mean barriers are left null, as are those of each stack with no gap."}, "run_times": ["r²SCAN and HSE06 on the channel's crystal in our DFT code (8 atoms): 227 s on 16 vCPUs (AMD EPYC).", "melt, quench and vibrations of the glass with PET-MAD, 6 runs (112 atoms): 2,767 to 2,899 s each on 4 vCPUs (AMD EPYC).", "r²SCAN relaxation of the glass in our DFT code, 6 runs (112 atoms): 122 to 1,559 s each on 16 vCPUs (AMD EPYC, Intel Xeon).", "levels of the glass in our DFT code, once with HSE06 and twice with dielectric-dependent PBE0, 6 runs (112 atoms): 342 to 696 s each on 16 vCPUs (AMD EPYC, Intel Xeon).", "melt and quench of the insulator on the channel with PET-MAD, 10 runs (230 atoms): 563 to 1,586 s each on 16 vCPUs (AMD EPYC, Intel Xeon).", "r²SCAN relaxation of the stack in our DFT code, 10 runs (230 atoms): 217 to 622 s each on 16 vCPUs (AMD EPYC)."]}